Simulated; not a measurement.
{"formula": "VCo8", "space_group": "I4/mmm", "property": "optical response and colour of a metal", "method": {"name": "r²SCAN", "program": "dft", "known_error": "In our tests on 21 metals, its reflectance near 633 nm missed the measured one by 4 percentage points in the median, but by 19 to 28 in copper, TiN and AuAl₂, and in an earlier test by 38 in VN."}, "notes": ["The spectrum is that of independent particles, without local fields or spin–orbit coupling. The free electrons' damping isn't calculated, but taken as 0.1 eV. The transitions between bands are smeared by 0.1 eV, and their lifetimes, which would smooth peaks and dips, are left out.", "A reflectance is a flat surface's at normal incidence, and the colour is that of its mirror reflection in daylight. They and ε are means over polarisations. The film is free-standing and has that mean ε, and the sunlight is AM1.5G. The sphere is far smaller than the wavelength, and a value for a range is a mean over photon energy. The dip is the lowest clear local minimum from 390 to 750 nm, and its place is only rough.", "These are the figures of the magnetic order that is given, and can change much with that order. The plasma energy and colour can be far off if the moments are false.", "The lowest plasmon is taken as the first energy at which ε₁ rises through zero with an ε₂ under 2, or under 5 if that zero is sharp. The strongest peak of energy loss can lie far higher. Over 8 eV ε₁ often grazes zero, so the plasmon can be many eV wide, and another zero could have counted. Its energy hasn't been tested against measurement.", "The remaining notes are on the crystal's structure and ground state.", "r²SCAN puts the magnetic metals Cr, Fe and Co too low in energy beside many of their compounds, so one that has been made can seem unstable, most of all where that element is among its competing phases.", "r²SCAN can give a metal moments that are too large, or that the real one lacks, and can choose the wrong order."], "values": {"unscreened_plasma_energy_of_free_electrons_eV": 4.77, "least_unscreened_plasma_energy_over_polarisations_eV": 4.52, "polarisation_of_plasmon_and_onset": "along c", "lowest_plasmon_eV": 12.13, "interband_onset_eV": null, "reflectance_percent": {"450 nm": 57, "550 nm": 62, "633 nm": 65, "650 nm": 66}, "permittivity_at_633_nm": {"ε1": -8.9, "ε2": 26}, "dip_in_reflectance": {"wavelength_nm": 440, "reflectance_percent": 57}, "interband_ε2": {"0.5 eV": 77, "0.75 eV": 64, "1 eV": 51, "1.25 eV": 45, "1.5 eV": 39, "2 eV": 25, "3 eV": 23, "5 eV": 4.9}, "plasmonic_quality_−ε1/ε2_at_633_nm": 0.34, "colour_CIELAB": {"L*": 83, "a*": 1, "b*": 3, "C*": 4}, "sunlight_absorbed_by_an_opaque_piece_percent": 33, "daylight_through_a_10_nm_film_percent": 17, "width_of_hyperbolic_range_eV": 0.0, "absorption_of_a_small_sphere_in_water_um2_per_um3": {"400 to 700 nm": 11, "700 to 1350 nm": 3.4}, "mean_interband_ε2_from_800_to_2500_nm": 53}, "structure": {"cell": {"a": 7.494, "c": 3.536}, "sites": [["V", "2a", 0, 0, 0], ["Co", "8h", 0.3314, 0.3314, 0], ["Co", "8i", 0.3357, 0, 0]], "relaxed_in": "r²SCAN", "starting_structure": "a calculated one from the Open Quantum Materials Database"}, "ground_state": {"method": "r²SCAN", "program": "dft", "energy_above_hull_meV_per_atom": 44, "magnetic_order": "ferrimagnetic"}, "notes_on_the_results": {"notes": ["The free electrons' plasma energy is 4.77 eV (4.5 across c and 5.3 along c). The plasmon is given for light polarised along c, where the crystal conducts best. With the transitions between bands, the lowest plasmon lies at 12.13 eV, where that polarisation's ε₁ rises through zero and ε₂, with the free electrons' part, is 1.7.", "Up to 8 eV, the mean ε₂ of the transitions between bands has a local peak of 5.3 at 7.3 eV. For light polarised along c, the ε₂ of the transitions between bands is already over 1 at 0.3 eV, the lowest energy that is looked at, so no onset is given. A clear window, in which it stays under 1 just above the plasmon, is looked for only where the plasmon lies under 5 eV.", "At 633 nm, depending on the polarisation, it reflects 66% across c and 63% along c, a contrast of 3 points.", "The absorption of a small sphere of it in water has no strong, clear peak between 0.5 and 5 eV, but rises to 99 μm² per μm³ by 5 eV. The sphere's plasmon needs ε₁ near −3.5 and a small ε₂."]}, "run_times": {"this_property": ["r²SCAN single point with independent-particle optics (9 atoms, 1,029 k-points, 160 bands, k·p interpolation between the k-points, spin-polarised): 6.5 min on 4 vCPUs (AMD EPYC)."]}}